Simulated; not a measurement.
{"material": "amorphous Si₈₄Mg₁₆ oxynitride with 30% N", "nominal_atomic_percent": {"Mg": 6.15, "N": 18.46, "O": 43.08, "Si": 32.31}, "how_its_cells_were_made": "The learned potential PET-MAD-S 1.6 cooled 6 melts of about 98 atoms (starting temperature 3900 to 4200 K) at 85 to 92 K/ps, with its pressure corrected to DFT's, to 45% of their starting temperature, and then to 300 K in a few ps. VASP, in r²SCAN+rVV10 without spin, then relaxed each glass's atoms and volume at 0 K. Springs kept the hot anions from pairing. So fast a quench leaves more disorder than a real glass has, and the composition may really crystallise or unmix.", "cell": "Number 1 of 6. One cell's values scatter about the glass's.", "atoms_in_the_cell": {"Mg": 6, "N": 18, "O": 43, "Si": 32}, "structure": {"method": "A learned potential's quench, last relaxed in r²SCAN+rVV10 by our DFT code.", "cubic_cell_side_angstrom": 10.697, "positions_angstrom": {"Mg": [[2.77, 5.39, 6.62], [3.41, 8.19, 6.83], [4.63, 10.12, 2.09], [7.72, 4.77, 10.2], [3.88, 6.85, 3.51], [2.33, 4.97, 1.04]], "N": [[10.69, 2.5, 8.02], [8.13, 9.5, 7.82], [4.01, 5.0, 2.31], [5.86, 7.09, 3.88], [6.5, 10.67, 5.89], [6.57, 5.27, 5.83], [0.73, 5.72, 7.91], [4.63, 7.69, 10.2], [7.61, 8.14, 10.22], [6.63, 4.09, 2.98], [8.8, 4.4, 1.22], [5.76, 9.63, 8.56], [5.92, 4.09, 0.25], [0.29, 6.58, 5.08], [0.64, 5.17, 2.48], [6.05, 8.86, 1.63], [0.25, 4.22, 5.64], [9.97, 6.33, 10.57]], "O": [[3.56, 6.5, 7.96], [9.02, 0.82, 5.08], [10.09, 8.39, 9.1], [3.4, 8.69, 3.07], [2.32, 0.17, 3.79], [0.03, 10.61, 8.14], [5.01, 0.58, 3.6], [4.03, 9.79, 5.52], [0.28, 1.48, 3.22], [6.92, 2.56, 5.27], [9.86, 1.19, 10.35], [7.47, 0.27, 10.14], [8.25, 2.87, 9.47], [3.96, 10.45, 10.55], [4.66, 3.88, 4.73], [1.31, 1.72, 5.62], [8.95, 10.65, 2.63], [6.19, 7.94, 6.49], [8.96, 6.33, 6.72], [7.67, 2.02, 1.23], [8.29, 8.01, 3.0], [3.43, 1.14, 8.31], [3.79, 2.42, 10.58], [4.39, 1.68, 6.04], [3.63, 4.96, 10.07], [6.43, 6.4, 1.38], [10.63, 8.92, 3.64], [0.76, 4.5, 10.62], [4.06, 6.72, 5.57], [2.55, 3.37, 7.07], [2.43, 5.1, 4.44], [8.57, 3.97, 7.09], [10.25, 8.82, 6.34], [1.98, 6.72, 10.18], [9.84, 8.78, 1.03], [8.8, 2.65, 3.38], [8.16, 1.48, 7.38], [1.9, 8.66, 5.31], [3.05, 9.1, 8.45], [7.14, 5.61, 8.58], [4.85, 3.3, 8.33], [2.61, 2.73, 3.41], [1.6, 1.05, 10.05]], "Si": [[3.19, 1.08, 9.91], [8.3, 1.58, 10.54], [0.26, 1.15, 9.14], [4.31, 9.23, 9.38], [0.64, 5.88, 9.57], [2.91, 9.5, 4.34], [6.3, 3.96, 4.69], [7.98, 3.34, 2.18], [0.32, 8.24, 5.05], [4.68, 3.68, 9.95], [7.31, 9.59, 9.32], [6.71, 7.78, 2.71], [0.93, 2.97, 6.61], [10.29, 5.07, 1.11], [3.87, 2.38, 7.39], [7.7, 5.36, 7.14], [6.12, 7.75, 0.36], [9.81, 9.32, 7.8], [9.43, 1.19, 3.56], [7.66, 1.24, 5.87], [10.46, 5.72, 6.53], [5.66, 4.83, 1.74], [3.5, 6.54, 9.54], [5.71, 6.75, 5.47], [1.64, 1.58, 4.04], [5.01, 0.42, 5.17], [9.33, 7.89, 10.44], [9.42, 9.1, 2.55], [3.48, 4.08, 3.65], [0.75, 5.2, 4.17], [6.62, 9.4, 7.04], [8.96, 2.73, 7.98]]}}, "density": {"method": "The volume that VASP's r²SCAN+rVV10 gave after the learned potential's quench.", "known_error": "It was 4% from the measured density (root mean square) in 45 oxide glasses and dense films.", "g_per_cm3": 2.69}, "thermal_conductivity": {"method": "Calculated by the harmonic theory of Allen and Feldman, in r²SCAN+rVV10 without spin, by our plane-wave PAW DFT code. That relaxed the cell's atoms again at its volume, to 0.003 eV/Å, and found its force constants by perturbation theory, at 500 eV and Γ. They were interpolated to 4×4×4 wavevectors, with the long-ranged forces of the Born charges. A mode's diffusivity sums its couplings to the others by the heat flux, and we gave that sum's delta function a Gaussian's standard deviation of 1.6 meV, which is four spacings of the lower half of the modes. The modes have Bose–Einstein statistics, and the structure is frozen at every temperature. Anharmonicity, the long free paths of sound waves, any electrons' heat and a film's interfaces are left out.", "known_error": "It usually reads low, and it failed its check on films. For about 55 bulk oxide glasses at room temperature, it gave a median 0.8 of the measured value, and 0.65 to 1.1 for eight in ten. About a quarter of those were measured as diffusivities, which we multiplied by our own heat capacities. For 19 oxide and nitride films the median was 0.8 too, but that range was 0.5 to 1.6, and it predicted the changes between one laboratory's films no better than assuming none. In–Zn and In–Ga–Zn oxides read 0.45 to 0.75, and no oxide of Hf or Zr could be checked. Other temperatures are nearly unchecked, and the cold values can be much lower still, as Si₃N₄'s was at 100 K.", "at_300_k_w_per_m_k": 1.13, "along_x_y_and_z_at_300_k_w_per_m_k": [1.14, 1.1, 1.16], "by_temperature_w_per_m_k": {"100 K": 0.483, "150 K": 0.727, "200 K": 0.905, "250 K": 1.04, "300 K": 1.13, "400 K": 1.27, "500 K": 1.35, "600 K": 1.4}}, "dielectric_response": {"method": "Perturbation theory in r²SCAN+rVV10 by our DFT code, on a shifted 2×2×2 mesh, with the ions' part from the harmonic modes at Γ. One soft mode can dominate that part in a cell.", "known_error": "These weren't themselves checked against measurements. In 356 oxide cells both constants were a median 2% above those of a method in VASP, whose static constant erred by about 25% against measured oxides. That one was 1.6 to 1.8 times too high for five of nine films with much La or Zr, and only 0.4 to 0.6 of the four highest measured constants, those of Nb₂O₅, SrTa₂O₆, LaLuO₃ and a bismuth borate.", "electronic_dielectric_constant": 2.82, "static_dielectric_constant": 6.23, "mean_born_charges_e": {"Mg": 2.04, "N": -2.15, "O": -1.79, "Si": 3.23}}, "run_times": ["r²SCAN+rVV10 relaxation, perturbation theory with a field and Allen–Feldman sums in our DFT code (99 atoms): 438 s on 16 vCPUs (AMD EPYC)."]}